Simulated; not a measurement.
{"formula": "Sr3IrIn3Ge2", "space_group": "P-62m", "property": "orbital make-up of the electronic states", "method": {"name": "r²SCAN, with Löwdin's projections of the states", "program": "our DFT code", "known_error": "In our tests on 61 crystals, our DFT code and VASP agreed within 0.05 eV on a centre and 1 point on a share nine times in ten, but another choice of orbitals often changes a share by 10 to 60% of itself, and typically moves a centre by 0.1 eV, or by 0.3 for an early metal's d and 0.7 for a metal's p."}, "notes": ["Our DFT code projects the states on free atoms' orbitals, made orthogonal by Löwdin's method, and our own script averages over energy, so counts and shares are approximate.", "A shell's centre is the mean energy of the middle 80% of its filled states, over all its element's atoms, and its marks are the means around their 10% and 90% points. Its count includes its share of the bonds, so a formally empty shell has one too.", "Energies are from the Fermi level, and states are counted down to −12 eV, or −17 for In 5s, In 5p, Ge 4s and Ge 4p. A shell may have gaps between its marks, so its centre is a mean and needn't be a level. Weight in a distant band can pull a mark far out, and the centre too.", "Densities of states are of both spins, and are converged to about 5%, except beside narrow peaks and in dips. Those at the Fermi level are averaged over about 0.1 eV, so beside a steep edge they take in its tail.", "The rest of the states lies in shells that aren't named, such as most elements' outer s, or in no orbital, as between the atoms. Most metals' empty p shells aren't projected on, so their neighbours' counts and shares take in part of that weight.", "The empty d shell of Sr is projected on for the shares, and not for the counts.", "The d shell of Sr is wide enough to take in part of the neighbours' states, so its weight at the Fermi level can be too high.", "These states are calculated without spin–orbit coupling, which would split In 5p and Ir 5d."], "values": {"filled_shells": {"Ir 5d": {"electrons_per_atom": 8.3, "centre_eV": -1.83, "lower_mark_eV": -3.0, "upper_mark_eV": -0.9}, "In 5s": {"electrons_per_atom": 1.2, "centre_eV": -5.56, "lower_mark_eV": -8.4, "upper_mark_eV": -2.2}, "In 5p": {"electrons_per_atom": 2.2, "centre_eV": -2.76, "lower_mark_eV": -7.4, "upper_mark_eV": -0.4}, "Ge 4s": {"electrons_per_atom": 1.5, "centre_eV": -7.89, "lower_mark_eV": -8.9, "upper_mark_eV": -3.9}, "Ge 4p": {"electrons_per_atom": 3.5, "centre_eV": -1.62, "lower_mark_eV": -4.4, "upper_mark_eV": -0.5}}, "states_at_the_fermi_level_per_eV_per_atom": 0.7, "mean_states_per_eV_per_atom_in_ranges_from_the_fermi_level": {"−1.5 to 0 eV": 0.71, "−0.3 to 0 eV": 0.58, "0 to 0.3 eV": 0.48, "0 to 1.5 eV": 0.27}, "shares_at_the_fermi_level_percent": {"In 5p": 32, "Sr 4d": 28, "Ge 4p": 18, "Ir 5d": 12, "In 5s": 4, "Ge 4s": 1, "the rest": 7}, "states_at_the_fermi_level_per_eV_per_atom_of_its_element": {"Sr 4d": 0.58, "Ir 5d": 0.75, "In 5s": 0.08, "In 5p": 0.67, "Ge 4s": 0.019, "Ge 4p": 0.57}}, "structure": {"cell": {"a": 7.509, "c": 4.622}, "sites": [["Sr", "3f", 0.4141, 0, 0], ["Ir", "1a", 0, 0, 0], ["In", "3g", 0.7649, 0, 0.5], ["Ge", "2d", "1/3", "2/3", 0.5]], "relaxed_in": "r²SCAN", "starting_structure": "a calculated one from the Alexandria database"}, "ground_state": {"method": "r²SCAN", "program": "our DFT code", "energy_above_hull_meV_per_atom": 94, "magnetic_order": "none"}, "notes_on_the_results": {"notes": ["Within 1.5 eV of the Fermi level the density of states, per eV and atom and averaged over about 0.1 eV, is highest (1.04) at −1.00 eV. It stays above half of that from −2.68 to −0.63 eV, which reaches beyond those 1.5 eV. Within 1.5 eV of the Fermi level it is lowest (0.075) at +0.75 eV."]}, "run_times": {"this_property": ["Our DFT code, r²SCAN single point with density of states, 2 runs (9 atoms, 288 k-points, 1,400-point k-mesh for the density of states): 38 to 62 s each on 16 vCPUs (Intel Xeon).", "Of these, the runs added for the analysis of the shells (methods run: r²SCAN) used 17 vCPU-minutes.", "Of these, the runs added for the analysis of the Fermi level (methods run: r²SCAN) used 10 vCPU-minutes.", "A calculation may also rest on runs that weren't added for it."]}}